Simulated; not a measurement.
{"formula": "Na2GeP2", "space_group": "Ibam", "property": "orbital make-up of the electronic states", "method": {"name": "r²SCAN, with Löwdin's projections of the states", "program": "our DFT code", "known_error": "In our tests on 61 crystals, our DFT code and VASP agreed within 0.05 eV on a centre and 1 point on a share nine times in ten, but another choice of orbitals often changes a share by 10 to 60% of itself, and typically moves a centre by 0.1 eV, or by 0.3 for an early metal's d and 0.7 for a metal's p."}, "notes": ["Our DFT code projects the states on free atoms' orbitals, made orthogonal by Löwdin's method, and our own script averages over energy, so counts and shares are approximate.", "A shell's centre is the mean energy of the middle 80% of its filled states, over all its element's atoms, and its marks are the means around their 10% and 90% points. Its count includes its share of the bonds, so a formally empty shell has one too.", "Energies are from the valence-band top, and states are counted down to −17 eV. A shell may have gaps between its marks, so its centre is a mean and needn't be a level. Weight in a distant band can pull a mark far out, and the centre too.", "The shares of the highest filled and the lowest empty state are means over any states that are degenerate with them. Those within 0.3 eV can differ, since a flatter band nearby can outweigh that state.", "The rest of the states lies in shells that aren't named, such as most elements' outer s, or in no orbital, as between the atoms. Most metals' empty p shells aren't projected on, so their neighbours' counts and shares take in part of that weight."], "structure": {"cell": {"a": 6.568, "b": 11.237, "c": 6.258}, "sites": [["Na", "8j", 0.1408, 0.359, 0], ["Ge", "4a", 0, 0, 0.25], ["P", "8j", 0.1943, 0.1061, 0]], "relaxed_in": "r²SCAN", "starting_structure": "a calculated one, made by putting other elements into a structure from the Materials Project or the Crystallography Open Database and relaxing it with the learned potential PET-OMat"}, "values": {"filled_shells": {"Ge 4s": {"electrons_per_atom": 1.3, "centre_eV": -9.41, "lower_mark_eV": -12.9, "upper_mark_eV": -5.5}, "Ge 4p": {"electrons_per_atom": 2.5, "centre_eV": null, "lower_mark_eV": null, "upper_mark_eV": -1.8}, "P 3p": {"electrons_per_atom": 4.1, "centre_eV": -1.99, "lower_mark_eV": -5.3, "upper_mark_eV": -0.4}}, "shares_within_0.3_eV_of_the_valence_band_top_percent": {"P 3p": 96, "the rest": 3}, "shares_within_0.3_eV_of_the_conduction_band_bottom_percent": {"P 3p": 47, "Ge 4s": 24, "Ge 4p": 4, "the rest": 25}, "shares_of_the_highest_filled_state_percent": {"P 3p": 98, "the rest": 2}, "shares_of_the_lowest_empty_state_percent": {"P 3p": 58, "Ge 4s": 25, "the rest": 17}}, "ground_state": {"method": "r²SCAN", "program": "our DFT code", "energy_above_hull_meV_per_atom": 33, "magnetic_order": "none"}, "notes_on_the_results": {"notes": ["Part of Ge 4p lies far down, among the s bands, which pull its lower mark down to −10.5 eV, and can pull its centre too, which comes out at −5.00 eV, so neither is given as a value.", "The remaining notes are on the crystal's structure and ground state.", "At its size, the gap in r²SCAN is typically 20 to 40% too narrow, by our tests, and can be under half the real one."]}, "run_times": {"this_property": ["Our DFT code, r²SCAN single point with density of states (10 atoms, 6×6×6 k-mesh, 10×10×10 k-mesh for the density of states): 17 s on 16 vCPUs (Intel Xeon)."]}}